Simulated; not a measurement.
{"material": "amorphous SiO₂/largely crystalline HfO₂ with an oxide layer of 50% La and 50% Na", "family": "dipole layers between amorphous silica and largely crystalline hafnia", "design": {"dopant": "Na", "codopant": "La", "share": 50}, "added_cations_1e14_per_cm2": {"La": 3.63, "Na": 3.63}, "method": "Learned potentials made this structure. NEP89 quenched the two films, and PET-MAD relaxed them, and then, with every mass set to 25 u, melted the middle of the stack at 5000 K, held it at 3200 K for 4.5 ps, cooled it to 1400 K in 9 ps and then to 100 K, and relaxed it. r²SCAN at 500 eV (PAW, Γ point, dipole correction) then relaxed it for up to 12 steps, towards 0.12 eV/Å. Atoms tagged 0 stayed where the potentials put them, and those tagged 2 moved as one body. The undoped stacks' and crystalline oxides' values were calculated beforehand in the DFT code, with the same PAW files. A threshold shift is the vacuum step of a blank, which is the same stack with a layer of HfO₂, less this stack's.", "check_against_measurements": "This method missed its check: for six elements, differences between mean shifts were 0.32 V off, where 0.25 was allowed and predicting no change gives 0.44. That supports a large change's direction, and not its size. The other quantities are unchecked. No measured shift was compared for Na.", "limits": "There is no silicon channel, gate metal or fixed charge, and the layer was put at the interface by hand. The potentials have no explicit long-range electrostatics. PET-MAD's energies favour large dipoles more than r²SCAN's do, so it probably exaggerates differences between layers. The slab's free faces can set its gap. The melt's height is fixed by an assumed volume for each oxide, which the added thickness mostly repeats.", "note": "This is one small glass. Its step scatters from glass to glass by 0.6 to 1.2 V, depending on the layer, so only the mean of many is a prediction. A state's shares are as the DFT code divides it among the atoms, and another division would give other shares.", "zero_of_the_shifts": "The blank only adds HfO₂ to HfO₂, which should shift nothing, yet its vacuum step lies 0.26 ± 0.05 V from that of the stack with no layer, for an unknown cause. So the zero of these shifts is unsure by about that much, and those from the blank were mostly more negative than the measured ones.", "threshold_shift_of_all_cells_V": {"mean": -1.167, "standard_error": 0.083, "cells": 125, "mean_from_the_stack_with_no_layer": -0.897}, "r2SCAN": {"vacuum_step_hafnia_less_silica_eV": 0.53, "slab_gap_eV": 3.606, "highest_filled_state_shares": {"Si": 0.0, "O": 0.96, "Hf": 0.04, "La": 0.0, "Na": 0.0}, "lowest_empty_state_shares": {"Si": 0.29, "O": 0.68, "Hf": 0.0, "La": 0.01, "Na": 0.02}, "threshold_shift_V": -2.156, "largest_force_left_eV_per_angstrom": 0.104, "dopants": {"La": {"effective_coordination_number": 4.84, "oxygen_bond_angstrom": 2.386, "share_of_its_oxygens_on_Si": 0.39, "share_of_its_oxygens_on_Hf": 0.61}, "Na": {"effective_coordination_number": 4.36, "oxygen_bond_angstrom": 2.343, "share_of_its_oxygens_on_Si": 0.84, "share_of_its_oxygens_on_Hf": 0.21}}, "Si_O_Si_bridges": 44, "oxygens_on_one_Si": 8, "O_O_bonds": 0}, "structure_from_the_learned_potentials": {"cell_angstrom": [10.5, 10.5, 29.0], "elements": "Si Si O O Si O O Si O Si Si Si O O O O Si Si O O O O Si O O O O O Si O Si O O O O O Si O Si O Si O O O O O O O O O Si O Si Si Si Si O Si O O O O O Si Si O O O O O O Si O O O O O O Hf O O O O O Hf O O Hf O Hf O O Hf O O O Hf Hf O Hf Hf O O Hf O O O O Hf Hf O Hf Hf Hf O O O O Hf O O O O O O O Hf O Hf Hf O O Hf O O O O Hf Hf Hf O Hf O O La Na La O La O La Na O O Na Na O O O O", "tags": "1001111011100101110100101010010110101001110001111110100011100001001110101122122121122222211111211212222112122221212111122211111121222121212111221111111111111111", "positions_angstrom": [[6.182, 3.518, 13.683], [10.06, 7.42, 6.415], [2.42, 7.739, 7.553], [3.754, 8.115, 9.863], [0.34, 0.019, 14.013], [0.496, 3.461, 9.479], [6.072, 5.699, 10.171], [6.4, 3.985, 6.961], [5.87, 0.023, 11.03], [1.921, 1.688, 12.149], [8.055, 2.542, 11.492], [7.18, 6.887, 6.108], [9.618, 8.591, 7.466], [3.209, 1.553, 13.033], [2.889, 2.609, 8.477], [0.858, 9.6, 10.224], [0.365, 3.809, 11.025], [7.37, 4.834, 9.678], [6.654, 5.325, 6.018], [7.162, 3.486, 10.545], [2.307, 5.9, 5.757], [6.117, 7.909, 5.378], [4.956, 5.05, 11.154], [0.992, 3.598, 6.951], [4.104, 4.075, 10.156], [8.722, 7.001, 5.549], [9.945, 7.743, 11.02], [6.251, 1.048, 8.525], [8.091, 9.01, 7.831], [6.908, 4.734, 14.442], [3.432, 8.661, 8.403], [2.257, 1.116, 10.636], [0.548, 1.158, 12.823], [0.709, 1.144, 8.399], [5.286, 4.093, 12.404], [4.889, 4.062, 7.531], [9.482, 6.258, 11.42], [2.571, 5.163, 8.232], [4.986, 8.916, 6.003], [2.058, 7.811, 11.807], [1.644, 0.233, 9.4], [0.331, 9.167, 13.0], [0.806, 8.001, 5.511], [0.138, 6.085, 7.176], [6.625, 2.439, 6.38], [5.726, 10.472, 13.863], [8.121, 1.17, 10.649], [8.964, 6.166, 12.906], [1.629, 3.296, 11.892], [8.65, 5.666, 10.143], [3.634, 7.794, 11.418], [2.778, 10.134, 8.396], [0.672, 8.638, 11.509], [1.266, 2.675, 8.286], [3.678, 4.028, 8.597], [6.469, 0.862, 6.9], [4.032, 6.246, 11.709], [5.918, 9.644, 12.522], [7.343, 2.558, 12.941], [7.447, 4.266, 8.16], [7.717, 10.283, 6.844], [4.834, 8.659, 7.609], [3.55, 8.438, 5.316], [6.976, 0.302, 9.859], [1.484, 5.181, 7.006], [7.299, 7.582, 7.594], [0.391, 5.388, 11.301], [7.754, 9.488, 9.332], [9.521, 3.193, 11.686], [5.354, 0.035, 5.975], [4.47, 8.789, 12.336], [2.321, 7.546, 5.938], [6.566, 2.885, 17.262], [7.584, 7.891, 20.065], [3.662, 4.312, 23.633], [6.108, 7.806, 23.68], [1.138, 7.076, 16.364], [6.427, 6.054, 21.868], [7.544, 0.807, 22.148], [10.308, 0.192, 19.319], [3.706, 6.051, 21.672], [2.416, 7.672, 20.035], [4.955, 9.637, 17.727], [8.961, 9.554, 21.671], [7.545, 4.306, 22.154], [8.915, 7.807, 23.629], [3.661, 0.807, 23.623], [2.296, 7.804, 22.15], [6.102, 0.802, 23.673], [10.283, 3.886, 17.442], [2.67, 5.851, 18.018], [7.905, 10.164, 17.659], [2.996, 6.302, 16.063], [0.754, 2.878, 16.061], [8.909, 0.809, 23.625], [7.272, 6.274, 17.78], [1.113, 7.302, 18.348], [10.209, 6.054, 23.257], [9.788, 7.995, 18.841], [2.296, 4.306, 22.154], [4.961, 9.552, 23.252], [6.426, 2.557, 21.866], [1.181, 9.555, 21.87], [6.811, 4.695, 16.486], [9.428, 10.386, 14.736], [6.106, 4.302, 23.684], [6.868, 8.468, 15.794], [8.955, 2.56, 21.672], [4.958, 6.053, 23.26], [2.292, 0.806, 22.153], [3.706, 2.562, 21.674], [8.514, 6.229, 19.367], [7.547, 7.804, 22.154], [6.699, 2.705, 19.243], [1.177, 6.054, 21.863], [2.635, 0.668, 19.948], [0.944, 2.662, 18.824], [10.347, 5.53, 18.681], [9.94, 1.997, 19.914], [8.913, 4.312, 23.63], [3.709, 9.552, 21.668], [1.176, 2.555, 21.863], [5.193, 1.459, 19.401], [7.662, 4.427, 20.048], [2.578, 4.259, 20.125], [5.019, 5.718, 16.637], [3.452, 2.474, 19.351], [5.354, 2.697, 14.756], [10.208, 9.554, 23.259], [3.928, 5.728, 19.592], [0.858, 7.802, 23.68], [0.852, 0.806, 23.682], [4.958, 2.555, 23.259], [8.827, 4.584, 16.304], [0.856, 4.302, 23.68], [8.914, 2.76, 18.433], [3.665, 7.805, 23.622], [3.659, 9.338, 19.323], [10.207, 2.555, 23.257], [5.587, 7.722, 17.111], [7.863, 1.019, 20.077], [8.579, 9.593, 19.356], [6.432, 9.553, 21.86], [8.955, 6.057, 21.672], [8.491, 8.194, 14.277], [4.583, 1.909, 11.235], [2.982, 2.722, 15.169], [4.038, 7.926, 15.777], [6.364, 0.436, 16.253], [3.206, 1.968, 17.394], [1.201, 0.646, 17.364], [9.219, 4.188, 14.14], [1.598, 0.133, 15.009], [2.162, 9.114, 18.018], [3.553, 9.622, 14.376], [2.093, 5.552, 12.756], [5.03, 4.07, 19.3], [2.761, 4.939, 14.695], [7.201, 8.705, 12.508], [4.817, 7.509, 19.085]]}, "structure_after_r2SCAN": {"cell_angstrom": [10.5, 10.5, 29.0], "elements": "Si Si O O Si O O Si O Si Si Si O O O O Si Si O O O O Si O O O O O Si O Si O O O O O Si O Si O Si O O O O O O O O O Si O Si Si Si Si O Si O O O O O Si Si O O O O O O Si O O O O O O Hf O O O O O Hf O O Hf O Hf O O Hf O O O Hf Hf O Hf Hf O O Hf O O O O Hf Hf O Hf Hf Hf O O O O Hf O O O O O O O Hf O Hf Hf O O Hf O O O O Hf Hf Hf O Hf O O La Na La O La O La Na O O Na Na O O O O", "tags": "1001111011100101110100101010010110101001110001111110100011100001001110101122122121122222211111211212222112122221212111122211111121222121212111221111111111111111", "positions_angstrom": [[6.173, 3.565, 13.658], [10.06, 7.42, 6.415], [2.42, 7.739, 7.553], [3.772, 8.073, 9.833], [0.191, -0.028, 13.884], [0.479, 3.453, 9.461], [6.068, 5.69, 10.163], [6.4, 3.985, 6.961], [5.784, 0.005, 10.974], [1.868, 1.638, 12.124], [8.03, 2.523, 11.493], [7.18, 6.887, 6.108], [9.618, 8.591, 7.466], [3.129, 1.471, 13.039], [2.889, 2.609, 8.477], [0.812, 9.58, 10.149], [0.348, 3.784, 11.013], [7.347, 4.8, 9.683], [6.654, 5.325, 6.018], [7.129, 3.44, 10.52], [2.307, 5.9, 5.757], [6.117, 7.909, 5.378], [4.936, 5.071, 11.147], [0.992, 3.598, 6.951], [4.081, 4.099, 10.151], [8.722, 7.001, 5.549], [9.889, 7.703, 10.88], [6.251, 1.048, 8.525], [8.091, 9.01, 7.831], [6.888, 4.808, 14.369], [3.432, 8.661, 8.403], [2.255, 1.087, 10.617], [0.46, 1.099, 12.692], [0.709, 1.144, 8.399], [5.268, 4.093, 12.372], [4.889, 4.062, 7.531], [9.472, 6.227, 11.354], [2.571, 5.163, 8.232], [4.986, 8.916, 6.003], [1.973, 7.75, 11.684], [1.633, 0.223, 9.388], [0.243, 9.108, 12.892], [0.806, 8.001, 5.511], [0.138, 6.085, 7.176], [6.625, 2.439, 6.38], [5.662, 10.497, 13.776], [8.075, 1.128, 10.685], [8.952, 6.143, 12.834], [1.607, 3.254, 11.872], [8.652, 5.601, 10.094], [3.561, 7.79, 11.388], [2.778, 10.134, 8.396], [0.598, 8.598, 11.412], [1.266, 2.675, 8.286], [3.678, 4.028, 8.597], [6.469, 0.862, 6.9], [4.022, 6.269, 11.711], [5.794, 9.622, 12.465], [7.328, 2.586, 12.94], [7.447, 4.266, 8.16], [7.717, 10.283, 6.844], [4.834, 8.659, 7.609], [3.55, 8.438, 5.316], [6.938, 0.282, 9.866], [1.484, 5.181, 7.006], [7.299, 7.582, 7.594], [0.385, 5.367, 11.253], [7.739, 9.486, 9.322], [9.492, 3.185, 11.65], [5.354, 0.035, 5.975], [4.296, 8.856, 12.305], [2.321, 7.546, 5.938], [6.552, 2.822, 17.182], [7.538, 7.834, 19.929], [3.62, 4.25, 23.498], [6.066, 7.744, 23.546], [1.092, 7.041, 16.245], [6.385, 5.992, 21.734], [7.502, 0.744, 22.014], [10.283, 0.125, 19.196], [3.664, 5.989, 21.538], [2.365, 7.601, 19.904], [4.916, 9.578, 17.626], [8.919, 9.492, 21.537], [7.503, 4.243, 22.02], [8.873, 7.744, 23.495], [3.619, 0.745, 23.489], [2.254, 7.741, 22.016], [6.061, 0.74, 23.539], [10.241, 3.828, 17.361], [2.6, 5.783, 17.889], [7.901, 10.136, 17.544], [2.946, 6.282, 15.952], [0.705, 2.884, 15.922], [8.867, 0.746, 23.49], [7.208, 6.243, 17.653], [1.063, 7.24, 18.228], [10.167, 5.992, 23.123], [9.732, 7.933, 18.687], [2.254, 4.243, 22.02], [4.919, 9.49, 23.118], [6.384, 2.494, 21.732], [1.139, 9.493, 21.736], [6.739, 4.641, 16.419], [9.23, 10.37, 14.503], [6.064, 4.239, 23.55], [6.792, 8.451, 15.702], [8.913, 2.497, 21.538], [4.916, 5.991, 23.126], [2.251, 0.744, 22.018], [3.664, 2.5, 21.539], [8.465, 6.182, 19.244], [7.505, 7.742, 22.019], [6.681, 2.641, 19.158], [1.135, 5.992, 21.729], [2.595, 0.607, 19.809], [0.914, 2.598, 18.696], [10.297, 5.48, 18.566], [9.934, 1.919, 19.814], [8.871, 4.25, 23.496], [3.667, 9.49, 21.533], [1.134, 2.493, 21.728], [5.168, 1.393, 19.272], [7.617, 4.383, 19.91], [2.536, 4.198, 19.986], [4.943, 5.663, 16.551], [3.43, 2.409, 19.239], [5.34, 2.762, 14.734], [10.166, 9.491, 23.125], [3.875, 5.657, 19.464], [0.816, 7.74, 23.546], [0.81, 0.744, 23.547], [4.916, 2.492, 23.124], [8.752, 4.509, 16.261], [0.814, 4.24, 23.546], [8.893, 2.692, 18.351], [3.623, 7.743, 23.488], [3.61, 9.267, 19.219], [10.165, 2.493, 23.122], [5.53, 7.671, 17.012], [7.833, 0.947, 19.954], [8.551, 9.53, 19.236], [6.39, 9.491, 21.726], [8.913, 5.994, 21.537], [8.341, 8.162, 14.168], [4.591, 1.928, 11.377], [2.926, 2.735, 15.114], [3.995, 7.892, 15.656], [6.298, 0.423, 16.219], [3.188, 1.895, 17.266], [1.171, 0.568, 17.272], [9.22, 4.204, 14.118], [1.413, 0.053, 14.915], [2.13, 9.054, 17.898], [3.454, 9.656, 14.368], [2.043, 5.563, 12.698], [4.996, 4.011, 19.174], [2.732, 4.923, 14.579], [6.993, 8.584, 12.388], [4.761, 7.445, 18.971]]}, "run_times": ["melt and quench of 2 cells with the learned potential PET-MAD, 64 runs (160 atoms): 2,275 to 6,032 s each on 4 vCPUs (AMD EPYC, Intel Xeon).", "r²SCAN relaxation, 125 runs (160 atoms): 146 to 963 s each on 16 vCPUs (AMD EPYC, Intel Xeon).", "HSE06 single point, 4 runs (160 atoms): 442 to 851 s each on 16 vCPUs (AMD EPYC, Intel Xeon)."]}